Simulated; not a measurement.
{"material": "amorphous SiO₂/largely crystalline HfO₂ with an oxide layer of Ra", "family": "dipole layers between amorphous silica and largely crystalline hafnia", "design": {"dopant": "Ra", "codopant": null, "share": 50}, "added_cations_1e14_per_cm2": {"Ra": 7.26}, "method": "Learned potentials made this structure. NEP89 quenched the two films, and PET-MAD relaxed them, and then, with every mass set to 25 u, melted the middle of the stack at 5000 K, held it at 3200 K for 4.5 ps, cooled it to 1400 K in 9 ps and then to 100 K, and relaxed it. r²SCAN at 500 eV (PAW, Γ point, dipole correction) then relaxed it for up to 12 steps, towards 0.12 eV/Å. Atoms tagged 0 stayed where the potentials put them, and those tagged 2 moved as one body. The undoped stacks' and crystalline oxides' values were calculated beforehand in the DFT code, with the same PAW files. A threshold shift is the vacuum step of a blank, which is the same stack with a layer of HfO₂, less this stack's.", "check_against_measurements": "This method missed its check: for six elements, differences between mean shifts were 0.32 V off, where 0.25 was allowed and predicting no change gives 0.44. That supports a large change's direction, and not its size. The other quantities are unchecked. No measured shift was compared for Ra.", "limits": "There is no silicon channel, gate metal or fixed charge, and the layer was put at the interface by hand. The potentials have no explicit long-range electrostatics. PET-MAD's energies favour large dipoles more than r²SCAN's do, so it probably exaggerates differences between layers. The slab's free faces can set its gap. The melt's height is fixed by an assumed volume for each oxide, which the added thickness mostly repeats.", "note": "This is one small glass. Its step scatters from glass to glass by 0.6 to 1.2 V, depending on the layer, so only the mean of many is a prediction. A state's shares are as the DFT code divides it among the atoms, and another division would give other shares.", "zero_of_the_shifts": "The blank only adds HfO₂ to HfO₂, which should shift nothing, yet its vacuum step lies 0.26 ± 0.05 V from that of the stack with no layer, for an unknown cause. So the zero of these shifts is unsure by about that much, and those from the blank were mostly more negative than the measured ones.", "threshold_shift_of_all_cells_V": {"mean": -1.057, "standard_error": 0.083, "cells": 127, "mean_from_the_stack_with_no_layer": -0.793}, "r2SCAN": {"vacuum_step_hafnia_less_silica_eV": -1.059, "slab_gap_eV": 3.953, "highest_filled_state_shares": {"O": 0.9, "Si": 0.0, "Hf": 0.03, "Ra": 0.07}, "lowest_empty_state_shares": {"O": 0.55, "Si": 0.01, "Hf": 0.09, "Ra": 0.34}, "threshold_shift_V": -0.28, "largest_force_left_eV_per_angstrom": 0.078, "dopants": {"Ra": {"effective_coordination_number": 5.26, "oxygen_bond_angstrom": 2.724, "share_of_its_oxygens_on_Si": 0.26, "share_of_its_oxygens_on_Hf": 0.8}}, "Si_O_Si_bridges": 45, "oxygens_on_one_Si": 6, "O_O_bonds": 0}, "structure_from_the_learned_potentials": {"cell_angstrom": [10.5, 10.5, 30.0], "elements": "O Si O O O O Si O O O Si O O O Si O O Si O Si O Si O O O Si O Si Si O Si Si O O O O Si O O O O O Si O O O O O Si Si Si Si O O O O O O O O Si O O Si Si Si O O Si O Si O Hf O O O Hf Hf Hf O O O Hf Hf O O O Hf Hf O O Hf O O O O Hf O O Hf Hf Hf O O O O O O Hf O Hf O O O O O Hf O Hf Hf O Hf O Hf O O O O O O Hf O Hf O O O O O Hf Hf O O O O Ra O O O O O Ra Ra Ra O Ra Ra O O Ra Ra", "tags": "1010111101100101101110101000101111011100001000010010101001000001011011002222222111221221121211111221122211222111212121212121212122112212121112111111111111111111", "positions_angstrom": [[6.652, 2.238, 12.985], [9.276, 6.598, 8.771], [1.37, 10.163, 10.287], [2.996, 5.014, 5.054], [8.018, 2.593, 10.751], [0.388, 7.686, 11.53], [10.066, 4.496, 12.812], [10.092, 10.496, 12.372], [1.563, 6.036, 6.785], [8.81, 6.462, 10.332], [0.058, 0.42, 10.861], [9.256, 2.443, 7.339], [2.486, 1.594, 8.779], [7.67, 10.385, 13.611], [8.118, 1.306, 7.228], [9.218, 0.267, 9.99], [5.054, 6.557, 12.264], [5.619, 5.34, 8.325], [3.71, 0.702, 10.997], [2.771, 0.327, 9.746], [2.78, 4.86, 13.352], [3.418, 9.474, 7.308], [4.702, 3.898, 11.843], [8.483, 7.932, 8.253], [5.068, 0.217, 13.182], [4.455, 5.193, 5.757], [5.246, 6.572, 5.395], [1.819, 4.564, 6.122], [6.553, 0.644, 12.719], [4.248, 5.209, 7.415], [3.613, 0.713, 12.601], [0.886, 3.431, 10.266], [3.108, 2.231, 12.984], [0.016, 4.416, 11.25], [0.328, 7.123, 8.718], [8.482, 8.273, 12.391], [9.054, 9.536, 13.26], [2.378, 3.746, 10.837], [0.644, 3.569, 8.626], [4.739, 2.2, 7.471], [10.146, 8.079, 6.344], [4.772, 8.794, 6.732], [9.449, 7.097, 11.705], [6.522, 4.073, 7.806], [7.016, 1.912, 6.194], [3.622, 9.763, 8.911], [6.17, 6.789, 7.853], [6.822, 0.333, 11.149], [5.922, 2.996, 6.715], [5.887, 7.631, 6.48], [7.828, 1.102, 10.127], [8.675, 8.676, 6.827], [2.549, 10.21, 13.214], [8.685, 10.321, 6.876], [0.493, 1.971, 10.879], [0.257, 4.085, 6.018], [2.465, 3.141, 6.643], [8.89, 3.383, 13.082], [2.119, 8.528, 7.161], [7.323, 1.287, 8.642], [10.026, 3.853, 7.472], [3.101, 0.407, 6.575], [5.366, 3.873, 5.455], [5.517, 5.253, 11.486], [0.922, 7.451, 7.224], [7.574, 3.274, 12.145], [7.016, 4.766, 11.96], [9.201, 5.213, 7.872], [3.173, 3.726, 12.274], [5.426, 5.394, 9.892], [3.167, 1.871, 7.323], [7.318, 8.254, 5.99], [9.75, 2.515, 23.416], [8.395, 9.518, 24.877], [3.144, 6.014, 24.887], [8.394, 6.014, 24.878], [9.762, 6.013, 23.41], [7.093, 4.262, 24.516], [9.762, 9.516, 23.408], [7.044, 3.412, 19.579], [6.342, 2.455, 16.88], [7.173, 5.88, 20.546], [1.848, 7.764, 24.516], [7.099, 7.765, 24.508], [1.95, 6.42, 18.922], [8.336, 0.778, 22.926], [5.945, 2.516, 24.944], [4.863, 3.77, 16.48], [8.568, 7.556, 20.693], [3.086, 4.257, 22.935], [3.849, 5.521, 16.066], [1.84, 0.766, 24.524], [3.877, 8.561, 18.806], [5.057, 6.284, 18.707], [7.004, 8.469, 19.868], [4.483, 9.38, 21.258], [6.602, 1.224, 18.376], [0.692, 2.515, 24.946], [5.615, 4.262, 23.132], [5.387, 4.512, 19.971], [3.387, 6.827, 17.514], [4.51, 6.015, 23.414], [0.366, 4.262, 23.133], [5.954, 6.02, 24.936], [9.067, 6.288, 16.704], [0.746, 4.172, 16.846], [3.099, 7.767, 22.932], [5.614, 0.769, 23.132], [4.498, 2.516, 23.423], [9.743, 5.945, 21.345], [4.258, 0.86, 20.708], [9.88, 4.507, 19.13], [5.956, 9.513, 24.938], [9.429, 2.481, 21.207], [5.625, 7.766, 23.12], [6.259, 4.722, 15.435], [7.093, 0.767, 24.515], [6.524, 0.837, 20.452], [4.51, 9.516, 23.416], [4.237, 9.842, 17.276], [3.136, 2.518, 24.904], [5.235, 7.692, 20.217], [8.337, 4.256, 22.928], [8.578, 4.319, 20.608], [0.703, 6.018, 24.94], [8.577, 0.804, 18.752], [3.144, 9.518, 24.888], [2.543, 0.144, 16.694], [0.366, 0.769, 23.133], [3.085, 0.778, 22.937], [2.007, 4.765, 15.36], [4.559, 0.926, 18.702], [1.841, 4.262, 24.523], [8.386, 2.516, 24.895], [2.373, 0.746, 20.246], [0.377, 7.765, 23.123], [3.098, 3.073, 15.792], [8.35, 7.767, 22.922], [8.459, 0.738, 20.774], [0.124, 5.948, 17.818], [9.423, 9.483, 21.216], [0.702, 9.512, 24.939], [4.5, 2.85, 21.138], [9.809, 7.544, 19.128], [1.036, 1.018, 14.664], [4.485, 5.998, 21.21], [1.573, 6.577, 16.327], [9.416, 5.974, 12.93], [6.269, 10.127, 17.192], [4.18, 8.183, 16.191], [8.73, 8.905, 17.097], [8.52, 3.799, 16.016], [1.888, 2.058, 18.155], [4.271, 3.833, 18.451], [2.514, 7.651, 12.631], [1.842, 4.509, 20.737], [9.799, 9.305, 14.642], [0.468, 4.139, 14.089], [1.65, 8.761, 20.572], [6.124, 7.046, 14.537]]}, "structure_after_r2SCAN": {"cell_angstrom": [10.5, 10.5, 30.0], "elements": "O Si O O O O Si O O O Si O O O Si O O Si O Si O Si O O O Si O Si Si O Si Si O O O O Si O O O O O Si O O O O O Si Si Si Si O O O O O O O O Si O O Si Si Si O O Si O Si O Hf O O O Hf Hf Hf O O O Hf Hf O O O Hf Hf O O Hf O O O O Hf O O Hf Hf Hf O O O O O O Hf O Hf O O O O O Hf O Hf Hf O Hf O Hf O O O O O O Hf O Hf O O O O O Hf Hf O O O O Ra O O O O O Ra Ra Ra O Ra Ra O O Ra Ra", "tags": "1010111101100101101110101000101111011100001000010010101001000001011011002222222111221221121211111221122211222111212121212121212122112212121112111111111111111111", "positions_angstrom": [[6.673, 2.205, 12.898], [9.276, 6.598, 8.771], [1.391, 10.134, 10.268], [2.996, 5.014, 5.054], [8.133, 2.511, 10.735], [0.493, 7.619, 11.587], [10.109, 4.451, 12.81], [10.068, 10.528, 12.339], [1.563, 6.036, 6.785], [8.865, 6.474, 10.338], [0.077, 0.393, 10.837], [9.256, 2.443, 7.339], [2.486, 1.594, 8.779], [7.647, 10.325, 13.563], [8.118, 1.306, 7.228], [9.268, 0.217, 9.907], [5.215, 6.533, 12.277], [5.619, 5.34, 8.325], [3.745, 0.736, 10.952], [2.775, 0.329, 9.75], [2.79, 4.871, 13.251], [3.418, 9.474, 7.308], [4.742, 3.894, 11.81], [8.483, 7.932, 8.253], [5.065, 0.238, 13.13], [4.455, 5.193, 5.757], [5.246, 6.572, 5.395], [1.819, 4.564, 6.122], [6.559, 0.609, 12.667], [4.248, 5.209, 7.415], [3.61, 0.724, 12.558], [0.917, 3.405, 10.256], [3.094, 2.237, 12.919], [0.05, 4.376, 11.241], [0.328, 7.123, 8.718], [8.568, 8.242, 12.407], [9.076, 9.547, 13.246], [2.427, 3.724, 10.757], [0.644, 3.569, 8.626], [4.739, 2.2, 7.471], [10.146, 8.079, 6.344], [4.772, 8.794, 6.732], [9.539, 7.071, 11.729], [6.522, 4.073, 7.806], [7.016, 1.912, 6.194], [3.622, 9.763, 8.911], [6.17, 6.789, 7.853], [6.853, 0.269, 11.1], [5.922, 2.996, 6.715], [5.887, 7.631, 6.48], [7.876, 1.038, 10.108], [8.675, 8.676, 6.827], [2.549, 10.208, 13.13], [8.685, 10.321, 6.876], [0.533, 1.939, 10.834], [0.257, 4.085, 6.018], [2.465, 3.141, 6.643], [8.925, 3.345, 13.074], [2.119, 8.528, 7.161], [7.323, 1.287, 8.642], [10.026, 3.853, 7.472], [3.101, 0.407, 6.575], [5.366, 3.873, 5.455], [5.594, 5.228, 11.475], [0.922, 7.451, 7.224], [7.642, 3.22, 12.103], [7.098, 4.7, 11.835], [9.201, 5.213, 7.872], [3.205, 3.718, 12.208], [5.416, 5.409, 9.88], [3.167, 1.871, 7.323], [7.318, 8.254, 5.99], [9.858, 2.404, 23.322], [8.504, 9.408, 24.782], [3.253, 5.904, 24.792], [8.503, 5.903, 24.784], [9.871, 5.903, 23.315], [7.202, 4.151, 24.421], [9.871, 9.405, 23.314], [7.147, 3.286, 19.522], [6.526, 2.392, 16.839], [7.305, 5.776, 20.46], [1.956, 7.654, 24.422], [7.208, 7.654, 24.414], [2.083, 6.296, 18.836], [8.445, 0.668, 22.832], [6.054, 2.406, 24.85], [5.021, 3.64, 16.319], [8.703, 7.448, 20.581], [3.195, 4.146, 22.841], [3.988, 5.374, 16.033], [1.949, 0.656, 24.429], [4.003, 8.431, 18.713], [5.204, 6.156, 18.626], [7.126, 8.35, 19.758], [4.603, 9.259, 21.174], [6.719, 1.134, 18.304], [0.801, 2.404, 24.852], [5.724, 4.152, 23.037], [5.493, 4.382, 19.881], [3.531, 6.717, 17.423], [4.619, 5.904, 23.32], [0.475, 4.152, 23.039], [6.063, 5.909, 24.842], [9.213, 6.191, 16.587], [0.893, 4.064, 16.764], [3.207, 7.656, 22.838], [5.723, 0.658, 23.038], [4.607, 2.405, 23.329], [9.864, 5.837, 21.257], [4.36, 0.733, 20.611], [9.963, 4.416, 19.008], [6.064, 9.403, 24.844], [9.548, 2.385, 21.13], [5.734, 7.656, 23.026], [6.394, 4.546, 15.261], [7.202, 0.657, 24.421], [6.672, 0.722, 20.391], [4.618, 9.406, 23.322], [4.396, 9.708, 17.171], [3.245, 2.407, 24.81], [5.36, 7.568, 20.114], [8.446, 4.145, 22.833], [8.695, 4.211, 20.493], [0.812, 5.908, 24.846], [8.71, 0.686, 18.653], [3.252, 9.407, 24.794], [2.739, 0.02, 16.571], [0.475, 0.658, 23.038], [3.194, 0.668, 22.843], [2.138, 4.667, 15.29], [4.695, 0.794, 18.622], [1.95, 4.151, 24.428], [8.495, 2.406, 24.801], [2.494, 0.614, 20.149], [0.486, 7.655, 23.029], [3.241, 2.957, 15.635], [8.458, 7.656, 22.828], [8.596, 0.63, 20.668], [0.254, 5.859, 17.723], [9.552, 9.372, 21.13], [0.811, 9.401, 24.845], [4.597, 2.726, 21.057], [9.944, 7.445, 19.031], [1.096, 0.997, 14.663], [4.612, 5.887, 21.131], [1.722, 6.484, 16.24], [9.441, 5.92, 12.927], [6.404, 10.077, 17.064], [4.384, 8.044, 16.099], [8.753, 8.793, 17.038], [8.693, 3.662, 15.959], [2.129, 1.997, 18.03], [4.435, 3.704, 18.34], [2.727, 7.625, 12.633], [1.923, 4.374, 20.656], [9.804, 9.381, 14.642], [0.535, 4.052, 14.054], [1.773, 8.592, 20.478], [6.47, 6.915, 14.511]]}, "run_times": ["melt and quench of 2 cells with the learned potential PET-MAD, 64 runs (160 atoms): 1,939 to 7,159 s each on 4 vCPUs (AMD EPYC, Intel Xeon).", "r²SCAN relaxation, 127 runs (160 atoms): 325 to 2,593 s each on 16 vCPUs (AMD EPYC, Intel Xeon).", "HSE06 single point, 4 runs (160 atoms): 514 to 801 s each on 16 vCPUs (AMD EPYC, Intel Xeon)."]}